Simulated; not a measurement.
{"formula": "Ti5Ir4Pd", "space_group": "P4/mmm", "property": "electric field gradients and quadrupole couplings", "method": {"name": "r²SCAN", "program": "our DFT code", "known_error": "These runs use our DFT code's usual PAW data, as the ground state did."}, "notes": ["The gradients are for atoms at rest. Vzz is the tensor's principal value of largest size. A coupling is the size of eQVzz/h, for the isotope's tabulated quadrupole moment Q (Stone, IAEA, INDC(NDS)-0833, 2021). A site's number counts its element's sites in the structure's order.", "Spin–orbit coupling is left out, which can move the gradients at and beside Ir. In our tests it moved some heavy elements' by next to nothing, and Bi's in Bi₂Se₃ by over half.", "The gradients are those of the magnetic state, whose order, uneven filling of the orbitals or slight distortion can give a site a gradient or an asymmetry that the structure's symmetry forbids. Where it makes a site's atoms differ, the largest is given. An NQR line leaves out the hyperfine field of that order, which would split it.", "The remaining notes are on the crystal's structure and ground state.", "r²SCAN can give a metal moments that are too large, or that the real one lacks, and can choose the wrong order."], "caution": "Some of these results are doubtful; see the notes after them.", "structure": {"cell": {"a": 2.915, "c": 17.689}, "sites": [["Ti", "1a", 0, 0, 0], ["Ti", "2g", 0, 0, 0.1972], ["Ti", "2g", 0, 0, 0.393], ["Ir", "2h", 0.5, 0.5, 0.1022], ["Ir", "2h", 0.5, 0.5, 0.2936], ["Pd", "1d", 0.5, 0.5, 0.5]], "relaxed_in": "r²SCAN", "starting_structure": "a calculated one from the Alexandria database"}, "values": {"sites": {"Ti1": {"Vzz_1e21_V_per_m2": -1.16, "asymmetry": 0.0, "isotope": "49Ti", "quadrupole_coupling_size_MHz": 6.93, "highest_NQR_line_MHz": 1.48}, "Ti2": {"Vzz_1e21_V_per_m2": 0.5, "asymmetry": 0.0, "isotope": "49Ti", "quadrupole_coupling_size_MHz": 2.96, "highest_NQR_line_MHz": 0.634}, "Ti3": {"Vzz_1e21_V_per_m2": 0.34, "asymmetry": 0.0, "isotope": "49Ti", "quadrupole_coupling_size_MHz": 2.06, "highest_NQR_line_MHz": 0.44}, "Ir1": {"Vzz_1e21_V_per_m2": 8.15, "asymmetry": 0.0, "Vzz_axis": "along c", "isotope": "191Ir", "quadrupole_coupling_size_MHz": 161, "highest_NQR_line_MHz": 80.4}, "Ir2": {"Vzz_1e21_V_per_m2": 3.61, "asymmetry": 0.0, "Vzz_axis": "along c", "isotope": "191Ir", "quadrupole_coupling_size_MHz": 71.3, "highest_NQR_line_MHz": 35.6}, "Pd": {"Vzz_1e21_V_per_m2": 2.72, "asymmetry": 0.0, "isotope": "105Pd", "quadrupole_coupling_size_MHz": 43.4, "highest_NQR_line_MHz": 13.0}}}, "ground_state": {"method": "r²SCAN", "program": "our DFT code", "energy_above_hull_meV_per_atom": 25, "magnetic_order": "antiferromagnetic", "kind_of_order_is_decided_in_this_method": false}, "notes_on_the_results": {"notes": ["At Ir1, a coarser mesh of k-points changes the gradient by 5%.", "By Löwdin's projections in our DFT code, Ir1's d orbitals hold 8.00 electrons, and dxy + dx²−y² − (dxz + dyz)/2 − dz² is −0.10, with z along the axis of Vzz; Ir2's d orbitals hold 7.98 electrons, and dxy + dx²−y² − (dxz + dyz)/2 − dz² is −0.05, with z along the axis of Vzz. These counts move charge from anions to cations, so they compare only between sites with like neighbours, and to about 0.03 electron. A positive imbalance makes Vzz more positive, but uneven p orbitals, which aren't counted, often outweigh it.", "The gradient at Pd is what is left of large parts that cancel. In our repeats of gradients over 0.3 × 10²¹ V/m² that passed our other checks, our DFT code's and VASP's sizes differed by over a quarter at 3 of 36 sites of Pd.", "The gradient at Ir1 and Ir2 is less sure than the known error says.", "At Ti1, Ti2, Ti3 and Pd, a coarser mesh of k-points may change the gradient by up to a quarter, or by 0.04 × 10²¹ V/m² where it is small.", "The remaining notes are on the crystal's structure and ground state.", "The magnetic order is undecided, since the lowest states are too close to rank with confidence."]}, "run_times": {"this_property": ["Our DFT code, r²SCAN single point with electric field gradients (20 atoms, 648 k-points, spin-polarised): 4.5 min on 16 vCPUs (Intel Xeon).", "Our DFT code, r²SCAN single point with electric field gradients on a coarser k-mesh as a check (20 atoms, 288 k-points, spin-polarised): 4.7 min on 4 vCPUs (Intel Xeon).", "Our DFT code, r²SCAN single point (20 atoms, 288 k-points, spin-polarised): 72 s on 16 vCPUs (AMD EPYC).", "Together these used 1.8 vCPU-hours."]}}